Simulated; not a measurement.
{"formula": "Zr2TiBi", "space_group": "P4/mmm", "property": "magnetic ground state among collinear orders", "method": {"name": "r²SCAN", "program": "dft", "known_error": "On metals with no moment on V to Ni or in an f shell in our tests, it told rightly whether a magnet has a net moment or is an antiferromagnet in 4 of 7, gave moments to 7 of 18 that have no magnetic order, and made weak magnets' moments several times too large. Its competing phases and elements may have used any of our builds. Put on one zero, their energies agreed within 0.13 meV per atom in nine of ten, but about one magnetic run in fifty ended in another state."}, "notes": ["The moments are spins alone, and a site's is that within a sphere whose radius is about 0.4 of its atom's shortest bond.", "The values with spin–orbit coupling rest on a further run, with no atom moved and the spins started along c. All the others leave it out.", "r²SCAN can give a metal moments that are too large, or that the real one lacks, and can choose the wrong order."], "caution": "Some of these results are doubtful; see the notes after them.", "values": {"magnetic_order": "antiferromagnetic", "kind_of_order_is_decided_in_this_method": true, "net_moment_μB_per_formula_unit": 0.0, "site_moments_μB": {"Ti": [1.55, -1.55]}, "with_spin_orbit": {"sizes_of_spin_moments_μB": {"Ti": 1.56}}, "without_it_on_the_same_k_points": {"sizes_of_spin_moments_μB": {"Ti": 1.56}}, "list_of_orders": [{"order": "the ground state's order (spins opposed in all of the Ti–Ti pairs at 3.75 Å and all at 6.32 Å)", "energy_meV_per_magnetic_atom": -72}, {"order": "spins opposed in half of the Ti–Ti pairs at 3.75 Å and all at 6.32 Å", "energy_meV_per_magnetic_atom": -18.6}, {"order": "parallel spins", "energy_meV_per_magnetic_atom": 0}, {"order": "spins opposed in all of the Ti–Ti pairs at 3.75 Å and none at 6.32 Å", "energy_meV_per_magnetic_atom": 5.0}]}, "structure": {"cell": {"a": 3.764, "c": 6.287}, "sites": [["Zr", "2g", 0, 0, 0.247], ["Ti", "1c", 0.5, 0.5, 0], ["Bi", "1d", 0.5, 0.5, 0.5]], "relaxed_in": "r²SCAN", "starting_structure": "a calculated one from the Alexandria database"}, "ground_state": {"method": "r²SCAN", "program": "dft", "energy_above_hull_meV_per_atom": 62}, "notes_on_the_results": {"notes": ["By their coarse meshes of k-points, the list's energies can be several meV off.", "Spins are opposed in all of the Ti–Ti pairs at 3.76 Å and in none at 5.32 Å. The spins form alternating (111) layers, 2.5 Å apart.", "This is the lowest state found from seven collinear starts. The list's distances and energies, per Ti, are from rougher runs with fewer k-points, on the structure relaxed from parallel spins. With the two compared states relaxed and with the full k-points, this state lies 73 meV per Ti below parallel spins. The list leaves out further states, from +7.6 up."]}}